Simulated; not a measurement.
{"material": "Immm CsS(011) on Pnma CaSc₂O₄(001)", "family": "junctions of semiconductors and insulators", "design": {"substrate": "CaSc2O4", "film": "CsS", "fit": 1}, "method": "One abrupt interface between two stoichiometric slabs in vacuum, at 0 K, with the film strained to the substrate. Indices are on the axes of each space group's standard setting. Each crystal was relaxed beforehand in r²SCAN+rVV10 in VASP. The learned potential PET-MAD ranked its faces and endings, and with D3 chose the arrangement, and but for magnetic metals and some other magnets set the film's thinning and inner displacements and each slab's far face, which DFT holds as they are. r²SCAN+rVV10 in our DFT code (PAW, 480 eV, dipole correction) relaxed up to 6 Å on each side of the interface, and the same atoms of each slab alone, for up to three pairs of endings. The values are those of the pair with the highest work of separation less the cost of its two cuts, which is the potential's less what the bare slabs gain in DFT. Band edges are those of the unstrained bulk crystals in HSE06, plus any spin–orbit shift from r²SCAN in VASP, lined up by the atoms' potentials in each slab's middle, and followed to the interface along any field there.", "check_against_measurements": {"summary": "The valence offsets were compared with published measurements on 103 pairs, whatever face was measured, and the conduction offsets on 40, many of them derived from measured gaps. They were 0.91 and 0.93 eV off (root mean square). Half of the valence offsets were within 0.38 eV, but 19 missed by over 1 eV, and the worst by 3.9 eV. Sorted afterwards, those with a face that is said to be made neutral by a partly filled plane, or with a warning of a field, did no better than predicting no change, and those with a gap of over 6 eV were about 1.2 eV off. The work and the dipole are unchecked. About a fifth of the library was added after this comparison: most of its magnets, ordered alloys and semimetals, every crystal of over 24 atoms, and those with Pr, Nd or a noble gas.", "properties": {"valence offset": {"bar": "missed, with a mean error in a change of 0.92 eV, against a bar of 0.35 and 1.76 for predicting no change", "least_change_taken_as_resolved": "0.95 eV"}, "conduction offset": {"bar": "missed, with a mean error in a change of 0.70 eV, against a bar of 0.35 and 1.42 for predicting no change", "least_change_taken_as_resolved": "0.95 eV"}}}, "known_limit": "Our DFT code often warns that a k-mesh, which is shifted off Γ, lacks the crystal's symmetry. For 107 bulk crystals with that warning, the HSE06 gaps were within 0.1 eV of VASP's. Its effect on the slabs is untested.", "warnings": ["Only those faces of CaSc₂O₄ that have small cells were tried, so it may have one of lower energy.", "Nothing tests how far the two crystals would react in time, or whether this interface could be grown. Other faces, endings or oxygen contents can give very different values."], "caution": "Some of these results are doubtful; see the notes after them.", "substrate": {"formula": "CaSc2O4", "space_group": "Pnma", "lattice_lengths_A": [9.422, 3.139, 11.103], "face": "(001)", "cells_in_the_ending": 1, "outer_planes_before_relaxing": "O, CaO at 0.6 Å, Sc₂ at 1.2 Å, O at 1.6 Å", "on_the_relaxed_bare_face": "each element's outermost atom lies at a depth of 0.0 Å for O, 0.8 Å for Ca and 0.9 Å for Sc", "hse06_gap_eV": 5.2, "r2scan_rvv10_gap_without_spin_orbit_coupling_eV": 3.99, "spin_orbit_coupling_included": false, "bare_ionisation_energy_eV": 6.77, "bare_electron_affinity_eV": 1.58}, "film": {"formula": "CsS", "space_group": "Immm", "lattice_lengths_A": [5.132, 7.331, 8.886], "face": "(011)", "cells_in_the_ending": 1, "outer_planes_before_relaxing": "Cs, S at 0.5 Å, S at 2.1 Å, Cs at 2.7 Å", "on_the_relaxed_bare_face": "each element's outermost atom lies at a depth of 0.0 Å for Cs and 0.5 Å for S", "note": "The lattice lengths are the unstrained crystal's, and the bare levels the strained film's.", "hse06_gap_eV": 2.7, "r2scan_rvv10_gap_without_spin_orbit_coupling_eV": 1.91, "spin_orbit_coupling_included": true, "bare_ionisation_energy_eV": 3.35, "bare_electron_affinity_eV": 0.64}, "fit": "3 cells of CsS(011) on 3 of CaSc₂O₄(001), with [3-11] along [010], in 88.7 Å² and 216 atoms; the film is strained by +3.4% and −3.3% in the plane and +0.2% along its normal", "values": {"valence_offset_eV": 1.9, "conduction_offset_eV": -0.59, "work_of_separation_J_per_m2": 0.56, "shortest_distance_across_A": 2.77, "interface_dipole_eV": -1.52, "alignment": "straddling (type I), with the lower conduction edge in CsS and the higher valence edge in CsS"}, "standard_errors": {}, "definitions": {"valence_offset_eV": "The film's valence edge less the substrate's.", "conduction_offset_eV": "The film's conduction edge less the substrate's.", "work_of_separation_J_per_m2": "The energy to part the interface into two relaxed slabs, with the film still strained.", "shortest_distance_across_A": "The shortest distance between an atom of the substrate and one of the film.", "interface_dipole_eV": "How far joining raises the film's levels against the substrate's, from where a common vacuum level puts them."}, "search": ["the learned potential PET-MAD, with D3's dispersion, relaxed 32 placings, and has a work of separation of 0.62 J/m² for this one", "CaSc₂O₄ ends, before relaxing and in one cell of its face, in O, CaO at 0.6 Å, Sc₂ at 1.2 Å, O at 1.6 Å", "CsS ends, before relaxing and in one cell of its face, in Cs, S at 0.5 Å, S at 2.1 Å, Cs at 2.7 Å"], "other_endings": [], "bonding": "shortest distance across 2.77 Å (S–O, the film's atom first); contacts within 1.17 times their covalent radii and 0.7 Å of both atoms' shortest: Cs–O 6.8 per nm² at 2.82–3.40 Å, S–Sc 1.1 per nm² at 2.89 Å, S–Ca 3.4 per nm² at 2.95–3.06 Å, Cs–Sc 1.1 per nm² at 3.32 Å", "structure": {"cell_A": [[-9.418, 0.0, 0.0], [-3.139, -9.422, 0.0], [0.0, 0.0, 56.0]], "symbols": "O O Ca Sc Sc O O O O Sc Sc Ca O O O O Ca Sc Sc O O O O Sc Sc Ca O O O O Ca Sc Sc O O O O Sc Sc Ca O O O O Ca Sc Sc O O O O Sc Sc Ca O O O O Ca Sc Sc O O O O Sc Sc Ca O O O O Ca Sc Sc O O O O Sc Sc Ca O O O O Ca Sc Sc O O O O Sc Sc Ca O O O O Ca Sc Sc O O O O Sc Sc Ca O O O O Ca Sc Sc O O O O Sc Sc Ca O O O O Ca Sc Sc O O O O Sc Sc Ca O O O O Ca Sc Sc O O O O Sc Sc Ca O O O O Ca Sc Sc O O O O Sc Sc Ca O O Cs S S Cs Cs S S Cs Cs S S Cs Cs S S Cs Cs S S Cs Cs S S Cs Cs S S Cs Cs S S Cs Cs S S Cs Cs S S Cs Cs S S Cs Cs S S Cs", "substrate_atoms": 168, "positions_from_the_learned_potential_A": [[-10.2, -9.2, 6.72], [-8.63, -2.66, 7.3], [-7.06, -7.11, 7.47], [-7.06, -3.79, 7.77], [-8.63, -0.6, 7.63], [-8.63, -5.37, 7.83], [-8.63, -8.08, 8.82], [-7.06, -1.08, 9.25], [-7.06, -3.96, 9.77], [-7.06, -8.67, 10.17], [-8.63, -5.38, 10.18], [-8.63, -2.23, 10.56], [-7.06, -6.61, 10.86], [-8.63, -9.18, 11.38], [-8.63, -4.51, 12.07], [-7.06, -1.96, 12.55], [-8.63, -7.01, 12.77], [-8.63, -0.67, 13.22], [-7.06, -3.96, 13.28], [-7.06, -8.67, 13.62], [-7.06, -5.88, 14.21], [-8.63, -3.54, 14.73], [-8.63, -0.75, 15.31], [-8.63, -5.46, 15.66], [-7.06, -8.75, 15.71], [-7.06, -2.41, 16.17], [-8.63, -7.46, 16.38], [-7.06, -4.91, 16.87], [-7.06, -0.2, 17.62], [-8.63, -2.75, 18.1], [-7.06, -7.12, 18.32], [-7.06, -4.04, 18.77], [-8.63, -0.75, 18.83], [-8.63, -5.47, 19.17], [-8.63, -8.25, 19.76], [-7.06, -1.17, 20.28], [-7.06, -3.96, 20.86], [-7.06, -8.67, 21.21], [-8.63, -5.38, 21.26], [-8.63, -2.3, 21.72], [-7.06, -6.67, 21.93], [-8.63, -9.23, 22.42], [-8.63, -4.48, 23.12], [-7.06, -1.93, 23.66], [-8.65, -6.98, 23.89], [-8.63, -0.67, 24.33], [-7.06, -3.98, 24.33], [-7.06, -8.67, 24.66], [-7.06, -5.86, 25.25], [-8.63, -3.45, 25.72], [-8.69, -0.71, 26.46], [-8.63, -5.38, 26.79], [-7.06, -8.54, 26.62], [-7.06, -2.42, 27.03], [-8.64, -7.44, 27.25], [-7.07, -4.59, 27.83], [-7.06, -9.2, 6.72], [-5.49, -2.66, 7.3], [-3.92, -7.11, 7.47], [-3.92, -3.79, 7.77], [-5.49, -0.6, 7.63], [-5.49, -5.37, 7.83], [-5.49, -8.08, 8.82], [-3.92, -1.08, 9.25], [-3.92, -3.96, 9.77], [-3.92, -8.67, 10.17], [-5.49, -5.38, 10.18], [-5.49, -2.23, 10.56], [-3.92, -6.61, 10.86], [-5.49, -9.18, 11.38], [-5.49, -4.51, 12.07], [-3.92, -1.96, 12.55], [-5.49, -7.01, 12.77], [-5.49, -0.67, 13.22], [-3.92, -3.96, 13.28], [-3.92, -8.67, 13.62], [-3.92, -5.88, 14.21], [-5.49, -3.54, 14.73], [-5.49, -0.75, 15.31], [-5.49, -5.46, 15.66], [-3.92, -8.75, 15.71], [-3.92, -2.41, 16.17], [-5.49, -7.46, 16.38], [-3.92, -4.91, 16.87], [-3.92, -0.2, 17.62], [-5.49, -2.75, 18.1], [-3.92, -7.12, 18.32], [-3.92, -4.04, 18.77], [-5.49, -0.75, 18.83], [-5.49, -5.47, 19.17], [-5.49, -8.25, 19.76], [-3.92, -1.17, 20.28], [-3.92, -3.96, 20.86], [-3.92, -8.67, 21.21], [-5.49, -5.38, 21.26], [-5.49, -2.3, 21.72], [-3.92, -6.67, 21.93], [-5.49, -9.23, 22.42], [-5.5, -4.48, 23.12], [-3.93, -1.92, 23.64], [-5.49, -6.97, 23.86], [-5.5, -0.68, 24.33], [-3.93, -3.96, 24.33], [-3.95, -8.66, 24.69], [-3.93, -5.82, 25.23], [-5.48, -3.45, 25.72], [-5.43, -0.7, 26.58], [-5.5, -5.38, 26.81], [-3.93, -8.58, 26.68], [-3.89, -2.5, 27.18], [-5.49, -7.44, 27.31], [-3.92, -4.7, 27.81], [-3.92, -9.2, 6.72], [-2.35, -2.66, 7.3], [-10.2, -7.11, 7.47], [-10.2, -3.79, 7.77], [-2.35, -0.6, 7.63], [-2.35, -5.37, 7.83], [-11.77, -8.08, 8.82], [-0.78, -1.08, 9.25], [-10.2, -3.96, 9.77], [-10.2, -8.67, 10.17], [-2.35, -5.38, 10.18], [-2.35, -2.23, 10.56], [-10.2, -6.61, 10.86], [-11.77, -9.18, 11.38], [-2.35, -4.51, 12.07], [-0.78, -1.96, 12.55], [-2.35, -7.01, 12.77], [-2.35, -0.67, 13.22], [-10.2, -3.96, 13.28], [-10.2, -8.67, 13.62], [-10.2, -5.88, 14.21], [-2.35, -3.54, 14.73], [-2.35, -0.75, 15.31], [-2.35, -5.46, 15.66], [-10.2, -8.75, 15.71], [-10.2, -2.41, 16.17], [-11.77, -7.46, 16.38], [-10.2, -4.91, 16.87], [-0.78, -0.2, 17.62], [-2.35, -2.75, 18.1], [-10.2, -7.12, 18.32], [-10.2, -4.04, 18.77], [-2.35, -0.75, 18.83], [-2.35, -5.47, 19.17], [-11.77, -8.25, 19.76], [-0.78, -1.17, 20.28], [-10.2, -3.96, 20.86], [-10.2, -8.67, 21.21], [-2.35, -5.38, 21.26], [-2.35, -2.3, 21.72], [-10.2, -6.67, 21.93], [-11.77, -9.23, 22.42], [-2.35, -4.48, 23.13], [-0.79, -1.92, 23.63], [-2.35, -6.97, 23.91], [-2.35, -0.69, 24.31], [-10.2, -3.94, 24.33], [-10.19, -8.69, 24.76], [-10.2, -5.81, 25.23], [-2.34, -3.43, 25.74], [-2.37, -0.67, 26.55], [-2.32, -5.36, 26.76], [-10.23, -8.61, 26.82], [-10.22, -2.45, 27.22], [-11.8, -7.39, 27.17], [-10.17, -4.66, 27.84], [-8.68, -1.76, 49.28], [-5.28, -1.97, 48.75], [-6.11, -0.87, 47.14], [-11.07, -7.39, 46.59], [-6.02, -1.09, 43.63], [-10.98, -7.65, 43.04], [-7.63, -3.3, 41.52], [-9.45, -0.44, 40.92], [-7.51, -3.55, 37.96], [-9.34, -0.69, 37.37], [-3.89, -8.91, 35.85], [-9.9, -9.18, 35.25], [-1.22, -0.23, 32.27], [-7.44, -0.35, 31.19], [-8.01, -0.6, 29.14], [-8.43, -3.88, 30.24], [-7.64, -8.04, 49.28], [-4.24, -8.25, 48.75], [-5.07, -7.15, 47.14], [-6.88, -4.25, 46.59], [-4.97, -7.37, 43.63], [-6.79, -4.51, 43.04], [-3.44, -0.16, 41.52], [-8.4, -6.72, 40.92], [-3.33, -0.41, 37.96], [-8.29, -6.97, 37.37], [-9.13, -5.77, 35.85], [-5.72, -6.04, 35.25], [-9.94, -6.41, 32.61], [-7.23, -8.17, 33.09], [-6.54, -6.49, 31.99], [-7.72, -8.73, 29.85], [-3.45, -4.9, 49.28], [-9.47, -5.11, 48.75], [-10.3, -4.01, 47.14], [-2.69, -1.11, 46.59], [-10.2, -4.23, 43.63], [-2.61, -1.37, 43.04], [-2.4, -6.44, 41.52], [-4.22, -3.58, 40.92], [-2.28, -6.69, 37.96], [-4.11, -3.83, 37.37], [-4.94, -2.63, 35.85], [-1.53, -2.9, 35.25], [-5.23, -2.83, 32.3], [-2.17, -3.51, 31.34], [-2.47, -2.11, 29.77], [-3.45, -6.55, 29.92]], "relaxed_positions_A": [[-10.2, -9.2, 6.72], [-8.63, -2.66, 7.3], [-7.06, -7.11, 7.47], [-7.06, -3.79, 7.77], [-8.63, -0.6, 7.63], [-8.63, -5.37, 7.83], [-8.63, -8.08, 8.82], [-7.06, -1.08, 9.25], [-7.06, -3.96, 9.77], [-7.06, -8.67, 10.17], [-8.63, -5.38, 10.18], [-8.63, -2.23, 10.56], [-7.06, -6.61, 10.86], [-8.63, -9.18, 11.38], [-8.63, -4.51, 12.07], [-7.06, -1.96, 12.55], [-8.63, -7.01, 12.77], [-8.63, -0.67, 13.22], [-7.06, -3.96, 13.28], [-7.06, -8.67, 13.62], [-7.06, -5.88, 14.21], [-8.63, -3.54, 14.73], [-8.63, -0.75, 15.31], [-8.63, -5.46, 15.66], [-7.06, -8.75, 15.71], [-7.06, -2.41, 16.17], [-8.63, -7.46, 16.38], [-7.06, -4.91, 16.87], [-7.06, -0.2, 17.62], [-8.63, -2.75, 18.1], [-7.06, -7.12, 18.32], [-7.06, -4.04, 18.77], [-8.63, -0.75, 18.83], [-8.63, -5.47, 19.17], [-8.63, -8.25, 19.76], [-7.06, -1.17, 20.28], [-7.06, -3.96, 20.86], [-7.06, -8.67, 21.21], [-8.63, -5.38, 21.26], [-8.63, -2.3, 21.72], [-7.06, -6.67, 21.93], [-8.63, -9.23, 22.42], [-8.63, -4.48, 23.13], [-7.06, -1.93, 23.67], [-8.65, -6.98, 23.88], [-8.63, -0.67, 24.32], [-7.06, -3.98, 24.33], [-7.06, -8.66, 24.66], [-7.06, -5.86, 25.26], [-8.64, -3.46, 25.73], [-8.68, -0.71, 26.46], [-8.63, -5.39, 26.79], [-7.05, -8.55, 26.62], [-7.06, -2.42, 27.03], [-8.63, -7.44, 27.25], [-7.07, -4.58, 27.82], [-7.06, -9.2, 6.72], [-5.49, -2.66, 7.3], [-3.92, -7.11, 7.47], [-3.92, -3.79, 7.77], [-5.49, -0.6, 7.63], [-5.49, -5.37, 7.83], [-5.49, -8.08, 8.82], [-3.92, -1.08, 9.25], [-3.92, -3.96, 9.77], [-3.92, -8.67, 10.17], [-5.49, -5.38, 10.18], [-5.49, -2.23, 10.56], [-3.92, -6.61, 10.86], [-5.49, -9.18, 11.38], [-5.49, -4.51, 12.07], [-3.92, -1.96, 12.55], [-5.49, -7.01, 12.77], [-5.49, -0.67, 13.22], [-3.92, -3.96, 13.28], [-3.92, -8.67, 13.62], [-3.92, -5.88, 14.21], [-5.49, -3.54, 14.73], [-5.49, -0.75, 15.31], [-5.49, -5.46, 15.66], [-3.92, -8.75, 15.71], [-3.92, -2.41, 16.17], [-5.49, -7.46, 16.38], [-3.92, -4.91, 16.87], [-3.92, -0.2, 17.62], [-5.49, -2.75, 18.1], [-3.92, -7.12, 18.32], [-3.92, -4.04, 18.77], [-5.49, -0.75, 18.83], [-5.49, -5.47, 19.17], [-5.49, -8.25, 19.76], [-3.92, -1.17, 20.28], [-3.92, -3.96, 20.86], [-3.92, -8.67, 21.21], [-5.49, -5.38, 21.26], [-5.49, -2.3, 21.72], [-3.92, -6.67, 21.93], [-5.49, -9.23, 22.42], [-5.49, -4.48, 23.13], [-3.92, -1.92, 23.65], [-5.49, -6.97, 23.86], [-5.5, -0.67, 24.33], [-3.92, -3.96, 24.34], [-3.95, -8.65, 24.69], [-3.93, -5.82, 25.23], [-5.48, -3.46, 25.73], [-5.43, -0.7, 26.57], [-5.5, -5.39, 26.8], [-3.93, -8.59, 26.69], [-3.89, -2.5, 27.18], [-5.49, -7.44, 27.31], [-3.92, -4.7, 27.82], [-3.92, -9.2, 6.72], [-2.35, -2.66, 7.3], [-10.2, -7.11, 7.47], [-10.2, -3.79, 7.77], [-2.35, -0.6, 7.63], [-2.35, -5.37, 7.83], [-11.77, -8.08, 8.82], [-0.78, -1.08, 9.25], [-10.2, -3.96, 9.77], [-10.2, -8.67, 10.17], [-2.35, -5.38, 10.18], [-2.35, -2.23, 10.56], [-10.2, -6.61, 10.86], [-11.77, -9.18, 11.38], [-2.35, -4.51, 12.07], [-0.78, -1.96, 12.55], [-2.35, -7.01, 12.77], [-2.35, -0.67, 13.22], [-10.2, -3.96, 13.28], [-10.2, -8.67, 13.62], [-10.2, -5.88, 14.21], [-2.35, -3.54, 14.73], [-2.35, -0.75, 15.31], [-2.35, -5.46, 15.66], [-10.2, -8.75, 15.71], [-10.2, -2.41, 16.17], [-11.77, -7.46, 16.38], [-10.2, -4.91, 16.87], [-0.78, -0.2, 17.62], [-2.35, -2.75, 18.1], [-10.2, -7.12, 18.32], [-10.2, -4.04, 18.77], [-2.35, -0.75, 18.83], [-2.35, -5.47, 19.17], [-11.77, -8.25, 19.76], [-0.78, -1.17, 20.28], [-10.2, -3.96, 20.86], [-10.2, -8.67, 21.21], [-2.35, -5.38, 21.26], [-2.35, -2.3, 21.72], [-10.2, -6.67, 21.93], [-11.77, -9.23, 22.42], [-2.35, -4.47, 23.13], [-0.79, -1.92, 23.63], [-2.35, -6.97, 23.91], [-2.35, -0.69, 24.31], [-10.2, -3.94, 24.34], [-10.19, -8.68, 24.76], [-10.19, -5.81, 25.24], [-2.34, -3.44, 25.74], [-2.37, -0.68, 26.55], [-2.32, -5.36, 26.76], [-10.22, -8.61, 26.81], [-10.22, -2.45, 27.22], [-11.79, -7.4, 27.17], [-10.17, -4.66, 27.85], [-8.69, -1.77, 49.29], [-5.29, -1.97, 48.76], [-6.12, -0.87, 47.15], [-11.08, -7.39, 46.6], [-6.03, -1.09, 43.64], [-10.99, -7.65, 43.04], [-7.64, -3.31, 41.52], [-9.46, -0.44, 40.93], [-7.52, -3.56, 37.97], [-9.35, -0.7, 37.38], [-3.9, -8.91, 35.86], [-9.91, -9.19, 35.26], [-1.24, -0.22, 32.28], [-7.45, -0.4, 31.18], [-8.03, -0.6, 29.14], [-8.4, -3.9, 30.27], [-7.64, -8.05, 49.29], [-4.25, -8.25, 48.76], [-5.07, -7.15, 47.15], [-6.89, -4.25, 46.6], [-4.98, -7.37, 43.64], [-6.8, -4.51, 43.04], [-3.45, -0.17, 41.52], [-8.41, -6.72, 40.93], [-3.34, -0.42, 37.97], [-8.3, -6.98, 37.38], [-9.13, -5.77, 35.86], [-5.72, -6.05, 35.26], [-9.95, -6.41, 32.64], [-7.26, -8.18, 33.11], [-6.53, -6.52, 32.01], [-7.74, -8.72, 29.86], [-3.46, -4.91, 49.29], [-9.48, -5.11, 48.76], [-10.31, -4.01, 47.15], [-2.7, -1.11, 46.6], [-10.21, -4.23, 43.64], [-2.62, -1.37, 43.04], [-2.41, -6.45, 41.52], [-4.23, -3.58, 40.93], [-2.29, -6.7, 37.97], [-4.11, -3.84, 37.38], [-4.95, -2.63, 35.86], [-1.54, -2.91, 35.26], [-5.2, -2.78, 32.36], [-2.16, -3.49, 31.31], [-2.5, -2.1, 29.75], [-3.49, -6.54, 29.91]], "largest_force_eV_per_A": 0.032}, "notes_on_the_results": {"warnings": ["The joined cell has rearranged, moving an atom of S in CsS by 2.9 Å, and another search could end elsewhere.", "The calculated cell of CsS differs in shape from its measured one by over 5%, so the fit and the strains may not be the real crystal's."]}, "run_times": ["structure search with the learned potential PET-MAD and D3 (216 atoms): 450 s on 16 vCPUs (AMD EPYC).", "r²SCAN+rVV10 potentials and edges of a bulk crystal in our DFT code, 2 runs (4 to 28 atoms): 5 to 17 s each on 16 vCPUs (AMD EPYC, Intel Xeon).", "HSE06 band edges of a bulk crystal in our DFT code (28 atoms): 17 s on 60 vCPUs (AMD EPYC).", "HSE06 band edges of a bulk crystal in our DFT code (4 atoms): 7 s on 16 vCPUs (AMD EPYC).", "r²SCAN+rVV10 relaxation of a slab in our DFT code, 3 runs (48 to 216 atoms): 36 to 477 s each on 16 vCPUs (AMD EPYC, Intel Xeon).", "r²SCAN+rVV10 single point of a slab in our DFT code, 3 runs (48 to 216 atoms): 22 to 370 s each on 16 vCPUs (AMD EPYC, Intel Xeon)."]}